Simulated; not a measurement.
{"material": "amorphous Hf₀.₈Si₀.₂O₁.₂₂N₀.₅₂ on GaN", "family": "amorphous insulators on GaN and silicon carbide", "design": {"channel": "GaN", "host": "Hf", "guest": "Si", "share": 0.2, "nitrogen": 0.3}, "what": "one periodic stack of amorphous Hf₀.₈Si₀.₂O₁.₂₂N₀.₅₂ and GaN(0001), with two interfaces", "formula": "Ga120Hf33H18N144O55Si8", "method": "Quenched from the melt with the learned potential PET-MAD, and partly relaxed in r²SCAN with the channel's inner planes held. The barriers use this stack's line-up, HSE06 edges for the channel, and dielectric-dependent PBE0 edges for the vibrating glass. The channel is two mirrored halves, whose backs are capped with hydrogen and face each other across a gap.", "check_against_measurements": {"summary": "Barriers for holes were compared with 18 photoemission values from three groups, mostly of simple oxides on GaN. A change of insulator within one group's values was 0.63 eV off, against 1.03 eV for predicting no change, but among the metal oxides alone it was hardly better than predicting no change. Barriers for electrons failed the same check (1.6 eV off, no better than no change), and oxynitrides, the interface's own dipole and the other properties are unchecked.", "properties": {"barrier for holes": {"bar": "missed, with an error in a change of 0.63 eV, where 0.5 was allowed and predicting no change gives 1.03", "least_change_taken_as_resolved": "0.65 eV"}}, "failed": {"barrier for electrons": "an error in a change of 1.63 eV, against a bar of 0.50 and 1.60 for predicting no change"}}, "known_limit": "Against 12 measured cases on GaN and SiC, ten of this method's conduction edges were within about 0.8 eV, as often high as low. MgO's was about 3 eV too low, and that of an oxide of Al and Ti 1.5 eV too high. So a change in the barrier for electrons between insulators was no better than predicting none.", "caveats": ["By our own rule, a cell is partly crystallised if its cations' strongest Bragg peak is over half a perfect crystal's. Glassy ones have 0.15 to 0.4 of it, and some lie between.", "The hybrid's gaps of these glasses can miss those of real films by about 2 eV either way. Silica's is 9.9 eV against a measured 8.9 (Afanas'ev and Stesmans, 2000), and MgO's barriers on GaN are 2.3 eV for holes and 0.1 for electrons, against a measured 1.2 and 2.8 (Supardan and colleagues, 2019)."], "against_photoemission": "This very pair wasn't compared. In the check's HfO₂ on GaN, the barrier for holes is 0.31 eV above the median of 2 series of measurements (whose values span 1.3 eV). Nitrogen moves the valence edge, and this design may miss by another amount.", "quench_ps": 13.8, "partly_crystallised": false, "strongest_bragg_peak_of_the_cations": 0.216, "barriers_ev": {"electrons": 1.4, "holes": 0.182}, "r2scan_gap_at_one_k_point_ev": 1.85, "largest_force_left_ev_angstrom": 0.1, "structure_from_learned_potential": {"lattice_angstrom": [[9.567, 5.524, 0.0], [-9.567, 5.524, 0.0], [0.0, 0.0, 45.481]], "sites_fractional": [["Ga", 0.0027, 0.5033, 0.6176], ["Ga", 0.1729, 0.8362, 0.6142], ["Ga", 0.0086, 0.0065, 0.6171], ["Ga", 0.1749, 0.3364, 0.6192], ["Ga", 0.3381, 0.6695, 0.6151], ["Ga", 0.3366, 0.17, 0.6188], ["Ga", 0.5086, 0.5057, 0.6157], ["Ga", 0.6696, 0.8387, 0.6148], ["Ga", 0.5058, 0.0039, 0.6174], ["Ga", 0.6757, 0.3389, 0.6164], ["Ga", 0.8351, 0.6678, 0.6176], ["Ga", 0.8416, 0.1699, 0.6192], ["N", 0.1691, 0.6663, 0.6025], ["N", 0.3398, 0.0058, 0.6035], ["N", 0.1737, 0.1743, 0.6026], ["N", 0.3372, 0.5023, 0.6028], ["N", 0.501, 0.8371, 0.6021], ["N", 0.5065, 0.3365, 0.6031], ["N", 0.6736, 0.6739, 0.6023], ["N", 0.8393, 0.0061, 0.6022], ["N", 0.6742, 0.1694, 0.604], ["N", 0.8393, 0.5036, 0.6024], ["N", 0.0041, 0.8365, 0.603], ["N", 0.0066, 0.3377, 0.6046], ["Ga", 0.1663, 0.6657, 0.5594], ["Ga", 0.3348, 0.0018, 0.56], ["Ga", 0.1677, 0.168, 0.56], ["Ga", 0.333, 0.4993, 0.5598], ["Ga", 0.5001, 0.8341, 0.5593], ["Ga", 0.5006, 0.3333, 0.5601], ["Ga", 0.6679, 0.6677, 0.5595], ["Ga", 0.8347, 0.0016, 0.5597], ["Ga", 0.6684, 0.167, 0.5604], ["Ga", 0.8343, 0.5005, 0.5597], ["Ga", 0.9997, 0.8339, 0.56], ["Ga", 0.0009, 0.3335, 0.5608], ["N", 0.0, 0.5, 0.5457], ["N", 0.1667, 0.8333, 0.5457], ["N", 0.0, 0.0, 0.5457], ["N", 0.1667, 0.3333, 0.5457], ["N", 0.3333, 0.6667, 0.5457], ["N", 0.3333, 0.1667, 0.5457], ["N", 0.5, 0.5, 0.5457], ["N", 0.6667, 0.8333, 0.5457], ["N", 0.5, 0.0, 0.5457], ["N", 0.6667, 0.3333, 0.5457], ["N", 0.8333, 0.6667, 0.5457], ["N", 0.8333, 0.1667, 0.5457], ["Ga", 0.0, 0.5, 0.5027], ["Ga", 0.1667, 0.8333, 0.5027], ["Ga", 0.0, 0.0, 0.5027], ["Ga", 0.1667, 0.3333, 0.5027], ["Ga", 0.3333, 0.6667, 0.5027], ["Ga", 0.3333, 0.1667, 0.5027], ["Ga", 0.5, 0.5, 0.5027], ["Ga", 0.6667, 0.8333, 0.5027], ["Ga", 0.5, 0.0, 0.5027], ["Ga", 0.6667, 0.3333, 0.5027], ["Ga", 0.8333, 0.6667, 0.5027], ["Ga", 0.8333, 0.1667, 0.5027], ["N", 0.1667, 0.6667, 0.4886], ["N", 0.3333, 1.0, 0.4886], ["N", 0.1667, 0.1667, 0.4886], ["N", 0.3333, 0.5, 0.4886], ["N", 0.5, 0.8333, 0.4886], ["N", 0.5, 0.3333, 0.4886], ["N", 0.6667, 0.6667, 0.4886], ["N", 0.8333, 1.0, 0.4886], ["N", 0.6667, 0.1667, 0.4886], ["N", 0.8333, 0.5, 0.4886], ["N", 0.0, 0.8333, 0.4886], ["N", 1.0, 0.3333, 0.4886], ["Ga", 0.1667, 0.6667, 0.4456], ["Ga", 0.3333, 1.0, 0.4456], ["Ga", 0.1667, 0.1667, 0.4456], ["Ga", 0.3333, 0.5, 0.4456], ["Ga", 0.5, 0.8333, 0.4456], ["Ga", 0.5, 0.3333, 0.4456], ["Ga", 0.6667, 0.6667, 0.4456], ["Ga", 0.8333, 1.0, 0.4456], ["Ga", 0.6667, 0.1667, 0.4456], ["Ga", 0.8333, 0.5, 0.4456], ["Ga", 0.0, 0.8333, 0.4456], ["Ga", 1.0, 0.3333, 0.4456], ["N", 0.0, 0.5, 0.4315], ["N", 0.1667, 0.8333, 0.4315], ["N", 0.0, 0.0, 0.4315], ["N", 0.1667, 0.3333, 0.4315], ["N", 0.3333, 0.6667, 0.4315], ["N", 0.3333, 0.1667, 0.4315], ["N", 0.5, 0.5, 0.4315], ["N", 0.6667, 0.8333, 0.4315], ["N", 0.5, 0.0, 0.4315], ["N", 0.6667, 0.3333, 0.4315], ["N", 0.8333, 0.6667, 0.4315], ["N", 0.8333, 0.1667, 0.4315], ["Ga", 0.0, 0.5, 0.3885], ["Ga", 0.1667, 0.8333, 0.3885], ["Ga", 0.0, 0.0, 0.3885], ["Ga", 0.1667, 0.3333, 0.3885], ["Ga", 0.3333, 0.6667, 0.3885], ["Ga", 0.3333, 0.1667, 0.3885], ["Ga", 0.5, 0.5, 0.3885], ["Ga", 0.6667, 0.8333, 0.3885], ["Ga", 0.5, 0.0, 0.3885], ["Ga", 0.6667, 0.3333, 0.3885], ["Ga", 0.8333, 0.6667, 0.3885], ["Ga", 0.8333, 0.1667, 0.3885], ["N", 0.1667, 0.6667, 0.3744], ["N", 0.3333, 1.0, 0.3744], ["N", 0.1667, 0.1667, 0.3744], ["N", 0.3333, 0.5, 0.3744], ["N", 0.5, 0.8333, 0.3744], ["N", 0.5, 0.3333, 0.3744], ["N", 0.6667, 0.6667, 0.3744], ["N", 0.8333, 1.0, 0.3744], ["N", 0.6667, 0.1667, 0.3744], ["N", 0.8333, 0.5, 0.3744], ["N", 0.0, 0.8333, 0.3744], ["N", 1.0, 0.3333, 0.3744], ["H", 0.3333, 1.0, 0.352], ["H", 0.1667, 0.1667, 0.352], ["H", 0.3333, 0.5, 0.352], ["H", 0.5, 0.8333, 0.352], ["H", 0.6667, 0.6667, 0.352], ["H", 0.6667, 0.1667, 0.352], ["H", 0.8333, 0.5, 0.352], ["H", 0.0, 0.8333, 0.352], ["H", 1.0, 0.3333, 0.352], ["Ga", 0.9945, 0.5043, 0.9994], ["Ga", 0.149, 0.825, 0.0028], ["Ga", 0.9919, 0.0006, 0.0009], ["Ga", 0.1603, 0.3293, 0.0038], ["Ga", 0.329, 0.6638, 0.9996], ["Ga", 0.3236, 0.1581, 0.9989], ["Ga", 0.4896, 0.4887, 0.9995], ["Ga", 0.6646, 0.8362, 0.001], ["Ga", 0.4891, 0.9949, 0.0017], ["Ga", 0.66, 0.326, 0.0], ["Ga", 0.8165, 0.6593, 0.0012], ["Ga", 0.8259, 0.1675, 0.9966], ["N", 0.163, 0.6631, 0.0144], ["N", 0.3219, 0.9932, 0.015], ["N", 0.1609, 0.1621, 0.0154], ["N", 0.3292, 0.4974, 0.0144], ["N", 0.4943, 0.8305, 0.0138], ["N", 0.4925, 0.325, 0.0134], ["N", 0.6517, 0.6597, 0.0142], ["N", 0.8303, 0.0074, 0.0146], ["N", 0.6603, 0.1614, 0.0138], ["N", 0.8241, 0.4967, 0.014], ["N", 0.981, 0.8294, 0.015], ["N", 0.9923, 0.3338, 0.0126], ["Ga", 0.1666, 0.6657, 0.0573], ["Ga", 0.3323, 0.9999, 0.0575], ["Ga", 0.1665, 0.1654, 0.0578], ["Ga", 0.334, 0.5005, 0.0574], ["Ga", 0.4993, 0.8328, 0.0571], ["Ga", 0.499, 0.3321, 0.0568], ["Ga", 0.6646, 0.6657, 0.0572], ["Ga", 0.8336, 0.002, 0.0571], ["Ga", 0.6668, 0.1661, 0.0569], ["Ga", 0.8322, 0.4996, 0.0571], ["Ga", 0.9972, 0.8333, 0.0578], ["Ga", 0.9977, 0.3329, 0.0566], ["N", 0.0, 0.5, 0.0712], ["N", 0.1667, 0.8333, 0.0712], ["N", 0.0, 0.0, 0.0712], ["N", 0.1667, 0.3333, 0.0712], ["N", 0.3333, 0.6667, 0.0712], ["N", 0.3333, 0.1667, 0.0712], ["N", 0.5, 0.5, 0.0712], ["N", 0.6667, 0.8333, 0.0712], ["N", 0.5, 0.0, 0.0712], ["N", 0.6667, 0.3333, 0.0712], ["N", 0.8333, 0.6667, 0.0712], ["N", 0.8333, 0.1667, 0.0712], ["Ga", 0.0, 0.5, 0.1142], ["Ga", 0.1667, 0.8333, 0.1142], ["Ga", 0.0, 0.0, 0.1142], ["Ga", 0.1667, 0.3333, 0.1142], ["Ga", 0.3333, 0.6667, 0.1142], ["Ga", 0.3333, 0.1667, 0.1142], ["Ga", 0.5, 0.5, 0.1142], ["Ga", 0.6667, 0.8333, 0.1142], ["Ga", 0.5, 0.0, 0.1142], ["Ga", 0.6667, 0.3333, 0.1142], ["Ga", 0.8333, 0.6667, 0.1142], ["Ga", 0.8333, 0.1667, 0.1142], ["N", 0.1667, 0.6667, 0.1283], ["N", 0.3333, 1.0, 0.1283], ["N", 0.1667, 0.1667, 0.1283], ["N", 0.3333, 0.5, 0.1283], ["N", 0.5, 0.8333, 0.1283], ["N", 0.5, 0.3333, 0.1283], ["N", 0.6667, 0.6667, 0.1283], ["N", 0.8333, 1.0, 0.1283], ["N", 0.6667, 0.1667, 0.1283], ["N", 0.8333, 0.5, 0.1283], ["N", 0.0, 0.8333, 0.1283], ["N", 1.0, 0.3333, 0.1283], ["Ga", 0.1667, 0.6667, 0.1713], ["Ga", 0.3333, 1.0, 0.1713], ["Ga", 0.1667, 0.1667, 0.1713], ["Ga", 0.3333, 0.5, 0.1713], ["Ga", 0.5, 0.8333, 0.1713], ["Ga", 0.5, 0.3333, 0.1713], ["Ga", 0.6667, 0.6667, 0.1713], ["Ga", 0.8333, 1.0, 0.1713], ["Ga", 0.6667, 0.1667, 0.1713], ["Ga", 0.8333, 0.5, 0.1713], ["Ga", 0.0, 0.8333, 0.1713], ["Ga", 1.0, 0.3333, 0.1713], ["N", 0.0, 0.5, 0.1854], ["N", 0.1667, 0.8333, 0.1854], ["N", 0.0, 0.0, 0.1854], ["N", 0.1667, 0.3333, 0.1854], ["N", 0.3333, 0.6667, 0.1854], ["N", 0.3333, 0.1667, 0.1854], ["N", 0.5, 0.5, 0.1854], ["N", 0.6667, 0.8333, 0.1854], ["N", 0.5, 0.0, 0.1854], ["N", 0.6667, 0.3333, 0.1854], ["N", 0.8333, 0.6667, 0.1854], ["N", 0.8333, 0.1667, 0.1854], ["Ga", 0.0, 0.5, 0.2284], ["Ga", 0.1667, 0.8333, 0.2284], ["Ga", 0.0, 0.0, 0.2284], ["Ga", 0.1667, 0.3333, 0.2284], ["Ga", 0.3333, 0.6667, 0.2284], ["Ga", 0.3333, 0.1667, 0.2284], ["Ga", 0.5, 0.5, 0.2284], ["Ga", 0.6667, 0.8333, 0.2284], ["Ga", 0.5, 0.0, 0.2284], ["Ga", 0.6667, 0.3333, 0.2284], ["Ga", 0.8333, 0.6667, 0.2284], ["Ga", 0.8333, 0.1667, 0.2284], ["N", 0.1667, 0.6667, 0.2425], ["N", 0.3333, 1.0, 0.2425], ["N", 0.1667, 0.1667, 0.2425], ["N", 0.3333, 0.5, 0.2425], ["N", 0.5, 0.8333, 0.2425], ["N", 0.5, 0.3333, 0.2425], ["N", 0.6667, 0.6667, 0.2425], ["N", 0.8333, 1.0, 0.2425], ["N", 0.6667, 0.1667, 0.2425], ["N", 0.8333, 0.5, 0.2425], ["N", 0.0, 0.8333, 0.2425], ["N", 1.0, 0.3333, 0.2425], ["H", 0.3333, 1.0, 0.2649], ["H", 0.1667, 0.1667, 0.2649], ["H", 0.3333, 0.5, 0.2649], ["H", 0.5, 0.8333, 0.2649], ["H", 0.6667, 0.6667, 0.2649], ["H", 0.6667, 0.1667, 0.2649], ["H", 0.8333, 0.5, 0.2649], ["H", 0.0, 0.8333, 0.2649], ["H", 1.0, 0.3333, 0.2649], ["N", 0.85, 0.6561, 0.6583], ["O", 0.8645, 0.8479, 0.7564], ["O", 0.8518, 0.8042, 0.9212], ["O", 0.3476, 0.86, 0.7062], ["O", 0.4962, 0.6989, 0.7073], ["O", 0.9057, 0.3706, 0.7179], ["O", 0.3214, 0.1085, 0.813], ["O", 0.9649, 0.5193, 0.9598], ["O", 0.5641, 0.6591, 0.9235], ["Si", 0.4744, 0.386, 0.8552], ["Hf", 0.6062, 0.1149, 0.93], ["O", 0.6495, 0.884, 0.655], ["Si", 0.1884, 0.5278, 0.8844], ["O", 0.1849, 0.3194, 0.9632], ["N", 0.1018, 0.4405, 0.9143], ["Hf", 0.9089, 0.3747, 0.929], ["O", 0.5952, 0.8048, 0.7615], ["Hf", 0.2291, 0.7695, 0.7874], ["Hf", 0.2285, 0.1799, 0.6869], ["O", 0.0088, 0.497, 0.6613], ["N", 0.4075, 0.7255, 0.8037], ["O", 0.9136, 0.368, 0.7777], ["Hf", 0.3864, 0.6356, 0.8424], ["Hf", 0.9994, 0.4074, 0.8207], ["Hf", 0.5994, 0.9272, 0.7969], ["O", 0.335, 0.6401, 0.9589], ["N", 0.7622, 0.9406, 0.7065], ["N", 0.9326, 0.1936, 0.8374], ["O", 0.7297, 0.0845, 0.7702], ["Hf", 0.6059, 0.4153, 0.93], ["O", 0.5687, 0.327, 0.8385], ["Hf", 0.7284, 0.0311, 0.8598], ["N", 0.5928, 0.0842, 0.7165], ["O", 0.0317, 0.6864, 0.7045], ["Hf", 0.9532, 0.0567, 0.8122], ["O", 0.3763, 0.147, 0.7139], ["O", 0.0982, 0.2368, 0.7193], ["N", 0.8142, 0.4891, 0.9104], ["Hf", 0.0719, 0.5033, 0.7486], ["N", 0.1982, 0.4335, 0.7679], ["O", 0.7533, 0.9244, 0.8219], ["N", 0.6147, 0.0781, 0.8319], ["Hf", 0.5455, 0.1977, 0.6817], ["O", 0.1782, 0.5175, 0.7055], ["O", 0.9065, 0.0808, 0.8914], ["Hf", 0.9979, 0.7815, 0.7411], ["N", 0.084, 0.0586, 0.844], ["O", 0.4616, 0.991, 0.9607], ["N", 0.0288, 0.1356, 0.7722], ["Hf", 0.2659, 0.9449, 0.9414], ["O", 0.5189, 0.5383, 0.655], ["Hf", 0.0866, 0.2175, 0.87], ["O", 0.7475, 0.6155, 0.9588], ["O", 0.3532, 0.5541, 0.8943], ["Hf", 0.4895, 0.3527, 0.7399], ["O", 0.6518, 0.9687, 0.9119], ["Hf", 0.0154, 0.8476, 0.6722], ["Si", 0.8062, 0.9844, 0.6698], ["Hf", 0.3966, 0.0099, 0.7399], ["O", 0.8679, 0.4283, 0.8454], ["N", 0.1292, 0.8258, 0.9063], ["O", 0.4017, 0.9318, 0.9059], ["O", 0.0152, 0.6447, 0.7662], ["Hf", 0.5181, 0.1632, 0.8078], ["O", 0.1821, 0.2257, 0.9129], ["Hf", 0.4783, 0.7793, 0.9014], ["O", 0.0147, 0.0569, 0.9588], ["O", 0.2747, 0.9626, 0.858], ["N", 0.8675, 0.1556, 0.662], ["N", 0.0613, 0.9668, 0.7107], ["Hf", 0.675, 0.7323, 0.7306], ["O", 0.8908, 0.9187, 0.6539], ["Hf", 0.3207, 0.4863, 0.9366], ["O", 0.3229, 0.2421, 0.8618], ["Si", 0.2568, 0.8497, 0.8832], ["O", 0.3963, 0.2141, 0.6591], ["O", 0.4655, 0.4436, 0.9574], ["O", 0.6501, 0.3016, 0.9588], ["Si", 0.2459, 0.0846, 0.8442], ["O", 0.6482, 0.3682, 0.7111], ["Hf", 0.737, 0.2374, 0.7476], ["O", 0.3387, 0.6747, 0.6573], ["Hf", 0.9428, 0.0307, 0.7331], ["O", 0.197, 0.9079, 0.7583], ["Hf", 0.961, 0.6974, 0.9307], ["N", 0.5552, 0.811, 0.8624], ["O", 0.1666, 0.8115, 0.6553], ["Hf", 0.0212, 0.3359, 0.6824], ["N", 0.5671, 0.2418, 0.7658], ["Si", 0.7102, 0.7302, 0.9416], ["O", 0.7061, 0.3451, 0.6578], ["O", 0.4576, 0.5012, 0.8376], ["Hf", 0.8282, 0.5173, 0.6873], ["Hf", 0.5451, 0.906, 0.6919], ["O", 0.4339, 0.9673, 0.783], ["O", 0.1436, 0.0409, 0.6531], ["Hf", 0.2013, 0.6923, 0.684], ["Hf", 0.7167, 0.3595, 0.8736], ["O", 0.5378, 0.5471, 0.7524], ["O", 0.5423, 0.231, 0.9086], ["N", 0.2868, 0.1295, 0.9574], ["N", 0.2665, 0.6918, 0.7523], ["N", 0.8152, 0.1766, 0.953], ["Si", 0.1718, 0.177, 0.9466], ["N", 0.1658, 0.4345, 0.8533], ["O", 0.305, 0.2622, 0.7597], ["N", 0.1016, 0.8057, 0.9635], ["O", 0.5698, 0.4457, 0.885], ["N", 0.1915, 0.3359, 0.6621], ["Hf", 0.8425, 0.0204, 0.9335], ["Hf", 0.375, 0.5214, 0.6799], ["O", 0.1268, 0.6114, 0.815], ["O", 0.5121, 0.0212, 0.6591], ["O", 0.7972, 0.6475, 0.7193], ["O", 0.3799, 0.3778, 0.7058], ["Si", 0.1669, 0.2754, 0.7573], ["Hf", 0.3934, 0.6228, 0.7656], ["N", 0.719, 0.8586, 0.962], ["O", 0.7639, 0.2252, 0.8939], ["N", 0.2682, 0.7041, 0.8756]]}, "structure_after_r2scan": {"lattice_angstrom": [[9.567, 5.524, 0.0], [-9.567, 5.524, 0.0], [0.0, 0.0, 45.481]], "sites_fractional": [["Ga", 0.0045, 0.501, 0.6179], ["Ga", 0.1772, 0.8339, 0.615], ["Ga", 0.0098, 0.0037, 0.6162], ["Ga", 0.1782, 0.3349, 0.6191], ["Ga", 0.3404, 0.6684, 0.616], ["Ga", 0.3368, 0.1655, 0.6196], ["Ga", 0.5104, 0.5046, 0.6155], ["Ga", 0.6715, 0.8367, 0.6148], ["Ga", 0.5095, 0.0035, 0.6173], ["Ga", 0.677, 0.338, 0.6161], ["Ga", 0.8382, 0.6667, 0.6177], ["Ga", 0.8438, 0.1678, 0.6191], ["N", 0.1715, 0.664, 0.6027], ["N", 0.3428, 0.0037, 0.6036], ["N", 0.1752, 0.1715, 0.6026], ["N", 0.3397, 0.5022, 0.6027], ["N", 0.5034, 0.8359, 0.6024], ["N", 0.5072, 0.3349, 0.6031], ["N", 0.6765, 0.673, 0.6022], ["N", 0.8403, 0.0036, 0.6018], ["N", 0.6767, 0.169, 0.6037], ["N", 0.8417, 0.5024, 0.6022], ["N", 0.0088, 0.8352, 0.603], ["N", 0.0088, 0.3361, 0.6045], ["Ga", 0.1666, 0.6654, 0.5597], ["Ga", 0.335, 0.0017, 0.5603], ["Ga", 0.1681, 0.168, 0.5601], ["Ga", 0.3332, 0.4995, 0.56], ["Ga", 0.5, 0.8338, 0.5595], ["Ga", 0.5006, 0.3331, 0.5603], ["Ga", 0.6683, 0.6676, 0.5596], ["Ga", 0.8345, 0.0014, 0.5597], ["Ga", 0.6686, 0.167, 0.5604], ["Ga", 0.8346, 0.5005, 0.5598], ["Ga", 0.0004, 0.8335, 0.5601], ["Ga", 0.0012, 0.3334, 0.5609], ["N", 0.0, 0.5, 0.5457], ["N", 0.1667, 0.8333, 0.5457], ["N", 0.0, 0.0, 0.5457], ["N", 0.1667, 0.3333, 0.5457], ["N", 0.3333, 0.6667, 0.5457], ["N", 0.3333, 0.1667, 0.5457], ["N", 0.5, 0.5, 0.5457], ["N", 0.6667, 0.8333, 0.5457], ["N", 0.5, 0.0, 0.5457], ["N", 0.6667, 0.3333, 0.5457], ["N", 0.8333, 0.6667, 0.5457], ["N", 0.8333, 0.1667, 0.5457], ["Ga", 0.0, 0.5, 0.5027], ["Ga", 0.1667, 0.8333, 0.5027], ["Ga", 0.0, 0.0, 0.5027], ["Ga", 0.1667, 0.3333, 0.5027], ["Ga", 0.3333, 0.6667, 0.5027], ["Ga", 0.3333, 0.1667, 0.5027], ["Ga", 0.5, 0.5, 0.5027], ["Ga", 0.6667, 0.8333, 0.5027], ["Ga", 0.5, 0.0, 0.5027], ["Ga", 0.6667, 0.3333, 0.5027], ["Ga", 0.8333, 0.6667, 0.5027], ["Ga", 0.8333, 0.1667, 0.5027], ["N", 0.1667, 0.6667, 0.4886], ["N", 0.3333, 1.0, 0.4886], ["N", 0.1667, 0.1667, 0.4886], ["N", 0.3333, 0.5, 0.4886], ["N", 0.5, 0.8333, 0.4886], ["N", 0.5, 0.3333, 0.4886], ["N", 0.6667, 0.6667, 0.4886], ["N", 0.8333, 1.0, 0.4886], ["N", 0.6667, 0.1667, 0.4886], ["N", 0.8333, 0.5, 0.4886], ["N", 0.0, 0.8333, 0.4886], ["N", 1.0, 0.3333, 0.4886], ["Ga", 0.1667, 0.6667, 0.4456], ["Ga", 0.3333, 1.0, 0.4456], ["Ga", 0.1667, 0.1667, 0.4456], ["Ga", 0.3333, 0.5, 0.4456], ["Ga", 0.5, 0.8333, 0.4456], ["Ga", 0.5, 0.3333, 0.4456], ["Ga", 0.6667, 0.6667, 0.4456], ["Ga", 0.8333, 1.0, 0.4456], ["Ga", 0.6667, 0.1667, 0.4456], ["Ga", 0.8333, 0.5, 0.4456], ["Ga", 0.0, 0.8333, 0.4456], ["Ga", 1.0, 0.3333, 0.4456], ["N", 0.0, 0.5, 0.4315], ["N", 0.1667, 0.8333, 0.4315], ["N", 0.0, 0.0, 0.4315], ["N", 0.1667, 0.3333, 0.4315], ["N", 0.3333, 0.6667, 0.4315], ["N", 0.3333, 0.1667, 0.4315], ["N", 0.5, 0.5, 0.4315], ["N", 0.6667, 0.8333, 0.4315], ["N", 0.5, 0.0, 0.4315], ["N", 0.6667, 0.3333, 0.4315], ["N", 0.8333, 0.6667, 0.4315], ["N", 0.8333, 0.1667, 0.4315], ["Ga", 0.0, 0.5, 0.3885], ["Ga", 0.1667, 0.8333, 0.3885], ["Ga", 0.0, 0.0, 0.3885], ["Ga", 0.1667, 0.3333, 0.3885], ["Ga", 0.3333, 0.6667, 0.3885], ["Ga", 0.3333, 0.1667, 0.3885], ["Ga", 0.5, 0.5, 0.3885], ["Ga", 0.6667, 0.8333, 0.3885], ["Ga", 0.5, 0.0, 0.3885], ["Ga", 0.6667, 0.3333, 0.3885], ["Ga", 0.8333, 0.6667, 0.3885], ["Ga", 0.8333, 0.1667, 0.3885], ["N", 0.1667, 0.6667, 0.3744], ["N", 0.3333, 1.0, 0.3744], ["N", 0.1667, 0.1667, 0.3744], ["N", 0.3333, 0.5, 0.3744], ["N", 0.5, 0.8333, 0.3744], ["N", 0.5, 0.3333, 0.3744], ["N", 0.6667, 0.6667, 0.3744], ["N", 0.8333, 1.0, 0.3744], ["N", 0.6667, 0.1667, 0.3744], ["N", 0.8333, 0.5, 0.3744], ["N", 0.0, 0.8333, 0.3744], ["N", 1.0, 0.3333, 0.3744], ["H", 0.3333, 1.0, 0.352], ["H", 0.1667, 0.1667, 0.352], ["H", 0.3333, 0.5, 0.352], ["H", 0.5, 0.8333, 0.352], ["H", 0.6667, 0.6667, 0.352], ["H", 0.6667, 0.1667, 0.352], ["H", 0.8333, 0.5, 0.352], ["H", 0.0, 0.8333, 0.352], ["H", 1.0, 0.3333, 0.352], ["Ga", 0.994, 0.5048, 0.9992], ["Ga", 0.1502, 0.8259, 0.002], ["Ga", 0.9926, 0.0014, 0.0005], ["Ga", 0.1614, 0.3301, 0.0033], ["Ga", 0.3302, 0.6653, 0.0001], ["Ga", 0.3241, 0.1588, 0.9983], ["Ga", 0.4907, 0.4892, 0.9994], ["Ga", 0.665, 0.8364, 0.0001], ["Ga", 0.4902, 0.9958, 0.0009], ["Ga", 0.66, 0.3264, 0.9993], ["Ga", 0.8169, 0.6592, 0.0008], ["Ga", 0.8259, 0.1671, 0.9958], ["N", 0.1628, 0.6636, 0.0144], ["N", 0.3231, 0.9941, 0.0146], ["N", 0.1615, 0.1628, 0.0152], ["N", 0.3299, 0.4978, 0.0145], ["N", 0.4959, 0.8322, 0.0138], ["N", 0.4929, 0.325, 0.0134], ["N", 0.6529, 0.6608, 0.0141], ["N", 0.8307, 0.0072, 0.0143], ["N", 0.6609, 0.1621, 0.0134], ["N", 0.8236, 0.4967, 0.014], ["N", 0.9819, 0.8298, 0.0146], ["N", 0.9929, 0.3342, 0.0122], ["Ga", 0.1664, 0.6659, 0.0571], ["Ga", 0.3324, 1.0, 0.0571], ["Ga", 0.1666, 0.1655, 0.0575], ["Ga", 0.3339, 0.5004, 0.0573], ["Ga", 0.4997, 0.8333, 0.0569], ["Ga", 0.4991, 0.332, 0.0566], ["Ga", 0.6647, 0.6659, 0.057], ["Ga", 0.8335, 0.002, 0.0568], ["Ga", 0.6668, 0.1661, 0.0565], ["Ga", 0.8319, 0.4995, 0.057], ["Ga", 0.9971, 0.8333, 0.0574], ["Ga", 0.9977, 0.3329, 0.0563], ["N", 0.0, 0.5, 0.0712], ["N", 0.1667, 0.8333, 0.0712], ["N", 0.0, 0.0, 0.0712], ["N", 0.1667, 0.3333, 0.0712], ["N", 0.3333, 0.6667, 0.0712], ["N", 0.3333, 0.1667, 0.0712], ["N", 0.5, 0.5, 0.0712], ["N", 0.6667, 0.8333, 0.0712], ["N", 0.5, 0.0, 0.0712], ["N", 0.6667, 0.3333, 0.0712], ["N", 0.8333, 0.6667, 0.0712], ["N", 0.8333, 0.1667, 0.0712], ["Ga", 0.0, 0.5, 0.1142], ["Ga", 0.1667, 0.8333, 0.1142], ["Ga", 0.0, 0.0, 0.1142], ["Ga", 0.1667, 0.3333, 0.1142], ["Ga", 0.3333, 0.6667, 0.1142], ["Ga", 0.3333, 0.1667, 0.1142], ["Ga", 0.5, 0.5, 0.1142], ["Ga", 0.6667, 0.8333, 0.1142], ["Ga", 0.5, 0.0, 0.1142], ["Ga", 0.6667, 0.3333, 0.1142], ["Ga", 0.8333, 0.6667, 0.1142], ["Ga", 0.8333, 0.1667, 0.1142], ["N", 0.1667, 0.6667, 0.1283], ["N", 0.3333, 1.0, 0.1283], ["N", 0.1667, 0.1667, 0.1283], ["N", 0.3333, 0.5, 0.1283], ["N", 0.5, 0.8333, 0.1283], ["N", 0.5, 0.3333, 0.1283], ["N", 0.6667, 0.6667, 0.1283], ["N", 0.8333, 1.0, 0.1283], ["N", 0.6667, 0.1667, 0.1283], ["N", 0.8333, 0.5, 0.1283], ["N", 0.0, 0.8333, 0.1283], ["N", 1.0, 0.3333, 0.1283], ["Ga", 0.1667, 0.6667, 0.1713], ["Ga", 0.3333, 1.0, 0.1713], ["Ga", 0.1667, 0.1667, 0.1713], ["Ga", 0.3333, 0.5, 0.1713], ["Ga", 0.5, 0.8333, 0.1713], ["Ga", 0.5, 0.3333, 0.1713], ["Ga", 0.6667, 0.6667, 0.1713], ["Ga", 0.8333, 1.0, 0.1713], ["Ga", 0.6667, 0.1667, 0.1713], ["Ga", 0.8333, 0.5, 0.1713], ["Ga", 0.0, 0.8333, 0.1713], ["Ga", 1.0, 0.3333, 0.1713], ["N", 0.0, 0.5, 0.1854], ["N", 0.1667, 0.8333, 0.1854], ["N", 0.0, 0.0, 0.1854], ["N", 0.1667, 0.3333, 0.1854], ["N", 0.3333, 0.6667, 0.1854], ["N", 0.3333, 0.1667, 0.1854], ["N", 0.5, 0.5, 0.1854], ["N", 0.6667, 0.8333, 0.1854], ["N", 0.5, 0.0, 0.1854], ["N", 0.6667, 0.3333, 0.1854], ["N", 0.8333, 0.6667, 0.1854], ["N", 0.8333, 0.1667, 0.1854], ["Ga", 0.0, 0.5, 0.2284], ["Ga", 0.1667, 0.8333, 0.2284], ["Ga", 0.0, 0.0, 0.2284], ["Ga", 0.1667, 0.3333, 0.2284], ["Ga", 0.3333, 0.6667, 0.2284], ["Ga", 0.3333, 0.1667, 0.2284], ["Ga", 0.5, 0.5, 0.2284], ["Ga", 0.6667, 0.8333, 0.2284], ["Ga", 0.5, 0.0, 0.2284], ["Ga", 0.6667, 0.3333, 0.2284], ["Ga", 0.8333, 0.6667, 0.2284], ["Ga", 0.8333, 0.1667, 0.2284], ["N", 0.1667, 0.6667, 0.2425], ["N", 0.3333, 1.0, 0.2425], ["N", 0.1667, 0.1667, 0.2425], ["N", 0.3333, 0.5, 0.2425], ["N", 0.5, 0.8333, 0.2425], ["N", 0.5, 0.3333, 0.2425], ["N", 0.6667, 0.6667, 0.2425], ["N", 0.8333, 1.0, 0.2425], ["N", 0.6667, 0.1667, 0.2425], ["N", 0.8333, 0.5, 0.2425], ["N", 0.0, 0.8333, 0.2425], ["N", 1.0, 0.3333, 0.2425], ["H", 0.3333, 1.0, 0.2649], ["H", 0.1667, 0.1667, 0.2649], ["H", 0.3333, 0.5, 0.2649], ["H", 0.5, 0.8333, 0.2649], ["H", 0.6667, 0.6667, 0.2649], ["H", 0.6667, 0.1667, 0.2649], ["H", 0.8333, 0.5, 0.2649], ["H", 0.0, 0.8333, 0.2649], ["H", 1.0, 0.3333, 0.2649], ["N", 0.8597, 0.6572, 0.658], ["O", 0.8807, 0.8483, 0.7563], ["O", 0.8525, 0.8059, 0.9206], ["O", 0.3628, 0.8691, 0.706], ["O", 0.5003, 0.6965, 0.7098], ["O", 0.9187, 0.3602, 0.7186], ["O", 0.3274, 0.1069, 0.8122], ["O", 0.9607, 0.5207, 0.96], ["O", 0.5667, 0.6559, 0.9222], ["Si", 0.4704, 0.3836, 0.8547], ["Hf", 0.6079, 0.1136, 0.9287], ["O", 0.6593, 0.8787, 0.6551], ["Si", 0.1872, 0.5241, 0.8856], ["O", 0.1899, 0.3222, 0.9627], ["N", 0.1051, 0.4479, 0.9168], ["Hf", 0.9087, 0.3768, 0.929], ["O", 0.6158, 0.8058, 0.7618], ["Hf", 0.2432, 0.7644, 0.786], ["Hf", 0.2416, 0.1766, 0.6871], ["O", 0.0102, 0.4887, 0.6608], ["N", 0.4157, 0.7223, 0.7995], ["O", 0.9262, 0.365, 0.7785], ["Hf", 0.3623, 0.6247, 0.8384], ["Hf", 0.9986, 0.3986, 0.8225], ["Hf", 0.6043, 0.919, 0.7971], ["O", 0.3412, 0.6466, 0.9597], ["N", 0.7759, 0.9377, 0.706], ["N", 0.9369, 0.1891, 0.8363], ["O", 0.7436, 0.0777, 0.7705], ["Hf", 0.6073, 0.4171, 0.9293], ["O", 0.5688, 0.3291, 0.8377], ["Hf", 0.729, 0.0244, 0.859], ["N", 0.6074, 0.0844, 0.7164], ["O", 0.04, 0.683, 0.7044], ["Hf", 0.9547, 0.053, 0.8107], ["O", 0.3912, 0.148, 0.713], ["O", 0.1129, 0.2313, 0.7185], ["N", 0.8145, 0.492, 0.9098], ["Hf", 0.0823, 0.4955, 0.7489], ["N", 0.2194, 0.4347, 0.7646], ["O", 0.7566, 0.9184, 0.8226], ["N", 0.6266, 0.0845, 0.8313], ["Hf", 0.5582, 0.1978, 0.6816], ["O", 0.1871, 0.512, 0.7042], ["O", 0.9068, 0.0749, 0.8901], ["Hf", 0.0118, 0.7786, 0.7415], ["N", 0.0843, 0.0511, 0.8419], ["O", 0.4643, 0.9922, 0.96], ["N", 0.0418, 0.1378, 0.7716], ["Hf", 0.2691, 0.946, 0.9406], ["O", 0.5229, 0.5428, 0.6545], ["Hf", 0.0889, 0.2085, 0.8692], ["O", 0.7503, 0.6178, 0.9584], ["O", 0.3515, 0.5537, 0.8947], ["Hf", 0.5039, 0.3535, 0.7393], ["O", 0.6529, 0.9674, 0.9092], ["Hf", 0.0284, 0.848, 0.6721], ["Si", 0.8167, 0.9829, 0.6696], ["Hf", 0.4122, 0.0166, 0.7407], ["O", 0.8696, 0.4318, 0.8449], ["N", 0.1304, 0.8298, 0.9059], ["O", 0.4011, 0.9286, 0.9047], ["O", 0.0295, 0.6427, 0.7674], ["Hf", 0.5253, 0.1635, 0.8078], ["O", 0.1755, 0.2185, 0.9122], ["Hf", 0.4775, 0.7769, 0.8981], ["O", 0.0149, 0.0587, 0.9587], ["O", 0.2744, 0.9563, 0.8566], ["N", 0.8732, 0.1528, 0.6613], ["N", 0.0761, 0.9655, 0.7104], ["Hf", 0.6917, 0.7334, 0.7307], ["O", 0.9082, 0.9252, 0.6534], ["Hf", 0.3274, 0.4949, 0.9373], ["O", 0.3211, 0.2352, 0.8611], ["Si", 0.2548, 0.8462, 0.8826], ["O", 0.4107, 0.2162, 0.6586], ["O", 0.4691, 0.4468, 0.9579], ["O", 0.649, 0.302, 0.9582], ["Si", 0.2469, 0.0789, 0.8428], ["O", 0.6606, 0.3686, 0.7106], ["Hf", 0.7506, 0.2311, 0.7486], ["O", 0.3462, 0.6759, 0.6579], ["Hf", 0.9572, 0.0297, 0.733], ["O", 0.2107, 0.905, 0.7576], ["Hf", 0.9618, 0.6986, 0.9301], ["N", 0.542, 0.8068, 0.8585], ["O", 0.1758, 0.8044, 0.6557], ["Hf", 0.0282, 0.3325, 0.6819], ["N", 0.5746, 0.2325, 0.7647], ["Si", 0.7109, 0.7304, 0.9411], ["O", 0.7143, 0.346, 0.6569], ["O", 0.442, 0.4928, 0.8373], ["Hf", 0.8382, 0.5172, 0.6866], ["Hf", 0.5564, 0.9075, 0.692], ["O", 0.4433, 0.9645, 0.7835], ["O", 0.1622, 0.0387, 0.6528], ["Hf", 0.2159, 0.6957, 0.6868], ["Hf", 0.717, 0.3604, 0.8731], ["O", 0.5527, 0.5462, 0.7511], ["O", 0.5458, 0.2317, 0.9077], ["N", 0.2882, 0.1308, 0.9568], ["N", 0.2721, 0.6899, 0.7488], ["N", 0.8139, 0.1739, 0.9524], ["Si", 0.1725, 0.1783, 0.9463], ["N", 0.1576, 0.424, 0.8554], ["O", 0.3182, 0.2547, 0.7585], ["N", 0.1059, 0.8079, 0.9626], ["O", 0.5657, 0.4439, 0.8845], ["N", 0.2006, 0.3343, 0.6615], ["Hf", 0.8437, 0.02, 0.9321], ["Hf", 0.3798, 0.5185, 0.6806], ["O", 0.1578, 0.5993, 0.8147], ["O", 0.5243, 0.0217, 0.6587], ["O", 0.8109, 0.6476, 0.7192], ["O", 0.3937, 0.3776, 0.7051], ["Si", 0.1829, 0.2728, 0.7565], ["Hf", 0.4076, 0.6263, 0.7605], ["N", 0.718, 0.8589, 0.9611], ["O", 0.7705, 0.232, 0.8944], ["N", 0.2613, 0.6983, 0.8749]]}, "definitions": "The barrier for holes is the channel's valence edge less the insulator's, and that for electrons is the insulator's conduction edge less the channel's. By our own rule, the glass's valence edge passes over one filled level for every 20 anions, which in oxides usually puts it 0.2 to 0.7 eV under the highest, and with nitrogen can put it further. Its conduction edge passes over up to as many empty levels that are spread over fewer than ten atoms.", "run_times": ["r²SCAN and HSE06 on the channel's crystal (4 atoms): 11 s on 16 vCPUs (Intel Xeon).", "melt, quench and vibrations of the glass with PET-MAD, 6 runs (107 atoms): 1,680 to 2,233 s each on 4 vCPUs (AMD EPYC).", "r²SCAN relaxation of the glass in the DFT code, 6 runs (107 atoms): 261 to 727 s each on 16 vCPUs (AMD EPYC, Intel Xeon).", "levels of the glass in the DFT code, once with HSE06 and twice with dielectric-dependent PBE0, 6 runs (107 atoms): 474 to 997 s each on 16 vCPUs (AMD EPYC, Intel Xeon).", "melt and quench of the insulator on the channel with PET-MAD, 10 runs (288 atoms): 1,169 to 2,552 s each on 16 vCPUs (AMD EPYC).", "r²SCAN relaxation of the stack in the DFT code, 10 runs (378 atoms): 394 to 1,116 s each on 16 vCPUs (AMD EPYC, Intel Xeon)."]}